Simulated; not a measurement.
{"material": "amorphous Si₇₅Y₁₇Al₈ oxynitride with 52% N", "family": "silicate glasses and oxynitrides", "design": {"base": "Si", "second": "Y", "second_percent": 17, "third": "Al", "third_percent": 8, "fourth": null, "fourth_percent": 0, "nitrogen": 52}, "nominal_atomic_percent": {"Al": 3.22, "N": 31.1, "O": 28.71, "Si": 30.14, "Y": 6.83}, "method": "One cell of this glass, which learned potentials quenched from the melt and DFT then relaxed. One cell's values scatter about the glass's. Springs kept the hot anions from pairing. So fast a quench leaves more disorder than a real glass has, and the composition may really crystallise or unmix. VASP then calculated the cells in r²SCAN+rVV10 at one k-point, without spin. A cell counts as relaxed if no force is over 0.15 eV/Å. A learned potential proposes how the ions follow a strain or a field, and directions in which it slides are pinned. That can leave one cell's modulus a fifth too high. The moduli are Voigt's averages, an upper bound. Neighbours are counted within 1.32 times the cation's usual distance to its three nearest anions, and their means are over the cations. The mean bond length averages each kind of bond's median. The formation energy is from the elements' crystals and molecules, whose runs had their own cutoff and k-meshes, with no correction. The electrons' responses are plain r²SCAN's. The spectrum is of independent electrons on a finer mesh, with the empty bands raised by HSE06's shift. Tauc's line is fitted where α is 30,000 to 200,000 per cm, and no gap is given where it ends well below the cells' lowest transitions. The index is at 633 nm, from ε∞ in a finite field, with that spectrum's dispersion.", "check_against_measurements": {"summary": "Against measurements on dense films and bulk glasses of oxides and oxynitrides, this method's mean error, and its root-mean-square error in a change, were: density 1% low and 5% (45 cases); Young's modulus 18% low and 21% (29 cases); index 1% high and 3% (34 cases); dielectric constant κ 3% low and 37% (76 cases); Tauc gap 13% low and 23% (31 cases, and 1 with no value). Over amorphous materials of all sorts, they were 1% high and 2% for 50 bond lengths, and 1% high and 13% for 53 coordination numbers. No formation energy or thermal conductivity was compared.", "properties": {"density": {"bar": "met", "least_change_taken_as_resolved": "12%"}, "Young's modulus": {"bar": "missed, with an error in a change of 21% (23% among films), against a bar of 11% and 64% for predicting no change", "least_change_taken_as_resolved": "26%"}, "refractive index": {"bar": "missed, with an error in a change of 4.1% among films, against a bar of 3.5% and 19% for predicting no change", "least_change_taken_as_resolved": "7%"}, "dielectric constant κ": {"bar": "missed, with an error in a change of 37% (45% among films), against a bar of 15% and 90% for predicting no change", "least_change_taken_as_resolved": "45%"}, "Tauc gap": {"bar": "missed, with an error in a change of 23%, against a bar of 9% and 39% for predicting no change", "least_change_taken_as_resolved": "26%"}, "mean bond length": {"bar": "missed, with an error in a change of 2.7% among films, against a bar of 2% and 22% for predicting no change", "least_change_taken_as_resolved": "4%"}, "mean coordination number": {"bar": "missed, with an error in a change of 13% (15% among films), against a bar of 10% and 69% for predicting no change", "least_change_taken_as_resolved": "17%"}}}, "atoms_in_the_cell": {"Al": 3, "N": 30, "O": 28, "Si": 29, "Y": 7}, "density_g_per_cm3": 3.221, "youngs_modulus_gpa": 142.158, "mean_coordination": 4.308, "mean_bond_length_angstrom": 1.851, "formation_energy_ev_per_atom": -2.092, "static_dielectric_constant": 8.737, "refractive_index": 1.863, "tauc_gap_ev": 4.781, "bulk_modulus_gpa": 103.314, "shear_modulus_gpa": 55.938, "electronic_dielectric_constant": 3.379, "hse06_gap_between_levels_at_gamma_ev": 3.838, "failures": [], "structure_from_the_learned_potential": {"cubic_cell_side_angstrom": 10.716, "positions_angstrom": {"Al": [[4.984, 3.701, 8.24], [2.173, 5.553, 1.348], [5.896, 10.401, 6.636]], "N": [[8.973, 4.192, 8.84], [2.618, 5.688, 7.435], [7.592, 8.132, 9.914], [0.048, 3.138, 3.035], [10.1, 2.144, 5.51], [4.248, 10.307, 7.269], [3.867, 7.808, 3.568], [3.967, 0.663, 1.097], [8.274, 5.677, 3.347], [9.08, 1.479, 7.981], [2.231, 9.911, 2.698], [5.811, 1.393, 3.325], [3.414, 3.06, 7.682], [1.704, 3.832, 5.324], [8.803, 8.894, 1.732], [8.039, 5.423, 6.067], [0.678, 3.315, 7.727], [1.982, 8.54, 7.59], [4.746, 8.132, 9.007], [6.705, 3.237, 7.703], [3.895, 8.57, 0.893], [10.277, 7.973, 10.419], [1.601, 7.371, 1.654], [0.076, 6.152, 8.205], [9.873, 9.537, 7.426], [2.166, 7.253, 9.813], [9.035, 10.486, 10.035], [10.312, 10.509, 3.381], [1.861, 1.297, 4.371], [4.402, 7.673, 6.347]], "O": [[6.441, 5.65, 1.042], [2.659, 4.64, 2.819], [1.018, 0.661, 7.353], [6.624, 3.533, 5.008], [7.676, 3.525, 2.003], [7.711, 2.124, 10.101], [8.954, 7.741, 4.721], [3.598, 5.515, 4.981], [0.927, 9.668, 5.386], [6.353, 7.129, 4.63], [10.208, 2.258, 0.331], [3.871, 5.921, 0.43], [8.357, 0.912, 1.585], [6.541, 1.083, 5.894], [5.316, 4.088, 9.903], [5.289, 5.106, 6.953], [9.077, 5.69, 0.959], [4.287, 2.416, 5.061], [7.093, 9.931, 7.97], [7.807, 10.407, 3.759], [4.799, 3.637, 1.626], [0.913, 6.184, 4.074], [5.886, 9.714, 2.182], [5.856, 10.203, 10.356], [1.683, 1.678, 1.458], [1.528, 9.875, 0.164], [5.648, 9.6, 4.886], [1.162, 4.258, 0.713]], "Si": [[0.813, 9.696, 7.077], [6.195, 10.479, 3.544], [2.125, 5.177, 4.296], [6.799, 4.415, 6.461], [2.166, 3.992, 7.047], [8.863, 10.505, 8.348], [4.963, 7.968, 4.723], [7.813, 5.149, 1.814], [1.138, 8.216, 0.135], [2.904, 8.332, 2.392], [3.773, 8.734, 7.552], [1.599, 6.881, 8.215], [0.538, 2.925, 1.426], [10.535, 1.901, 7.113], [3.776, 7.502, 10.312], [8.903, 8.899, 0.066], [5.118, 4.835, 0.593], [10.403, 4.563, 8.16], [8.933, 10.335, 2.496], [7.862, 6.51, 4.771], [2.32, 0.151, 1.231], [1.182, 10.526, 3.902], [4.859, 9.955, 0.931], [3.978, 6.036, 6.445], [0.73, 2.578, 4.518], [8.074, 2.81, 8.586], [5.838, 2.113, 4.862], [8.974, 1.274, 0.1], [6.305, 8.984, 9.337]], "Y": [[8.774, 3.591, 4.089], [6.221, 2.044, 1.146], [10.072, 7.062, 2.684], [9.3, 9.754, 5.25], [3.477, 2.38, 2.962], [8.922, 6.368, 9.603], [3.07, 1.281, 6.461]]}}, "structure_relaxed_by_dft": {"cubic_cell_side_angstrom": 10.715, "positions_angstrom": {"Al": [[4.987, 3.704, 8.242], [2.166, 5.559, 1.346], [5.893, 10.392, 6.631]], "N": [[8.979, 4.185, 8.849], [2.618, 5.697, 7.424], [7.593, 8.137, 9.913], [0.049, 3.142, 3.027], [10.094, 2.151, 5.504], [4.244, 10.314, 7.267], [3.857, 7.817, 3.577], [3.966, 0.667, 1.101], [8.261, 5.666, 3.349], [9.078, 1.478, 7.98], [2.225, 9.915, 2.696], [5.824, 1.401, 3.336], [3.417, 3.066, 7.681], [1.713, 3.833, 5.316], [8.809, 8.883, 1.735], [8.037, 5.443, 6.086], [0.68, 3.312, 7.716], [1.985, 8.54, 7.591], [4.745, 8.13, 9.005], [6.707, 3.233, 7.701], [3.903, 8.566, 0.897], [10.276, 7.973, 10.401], [1.6, 7.372, 1.651], [0.087, 6.142, 8.223], [9.875, 9.526, 7.43], [2.169, 7.252, 9.812], [9.029, 10.486, 10.039], [10.301, 10.51, 3.4], [1.852, 1.297, 4.374], [4.41, 7.677, 6.349]], "O": [[6.431, 5.665, 1.054], [2.663, 4.648, 2.811], [1.014, 0.66, 7.349], [6.625, 3.536, 5.017], [7.667, 3.522, 1.985], [7.708, 2.118, 10.101], [8.96, 7.734, 4.709], [3.618, 5.509, 4.977], [0.928, 9.666, 5.386], [6.355, 7.13, 4.634], [10.201, 2.264, 0.333], [3.865, 5.919, 0.44], [8.353, 0.903, 1.591], [6.555, 1.075, 5.903], [5.325, 4.101, 9.903], [5.293, 5.109, 6.961], [9.072, 5.687, 0.951], [4.289, 2.41, 5.072], [7.091, 9.921, 7.96], [7.809, 10.395, 3.762], [4.802, 3.628, 1.622], [0.924, 6.196, 4.08], [5.905, 9.741, 2.161], [5.848, 10.214, 10.337], [1.685, 1.687, 1.461], [1.528, 9.875, 0.163], [5.649, 9.599, 4.882], [1.168, 4.263, 0.701]], "Si": [[0.813, 9.69, 7.075], [6.2, 10.482, 3.541], [2.138, 5.18, 4.295], [6.806, 4.423, 6.47], [2.172, 3.998, 7.045], [8.87, 10.499, 8.351], [4.964, 7.967, 4.724], [7.808, 5.151, 1.812], [1.133, 8.213, 0.134], [2.9, 8.333, 2.392], [3.775, 8.74, 7.553], [1.603, 6.882, 8.216], [0.541, 2.93, 1.417], [10.527, 1.903, 7.107], [3.775, 7.504, 10.312], [8.905, 8.896, 0.069], [5.116, 4.836, 0.598], [10.415, 4.554, 8.183], [8.935, 10.323, 2.498], [7.86, 6.504, 4.774], [2.318, 0.16, 1.228], [1.178, 10.526, 3.903], [4.856, 9.956, 0.921], [3.985, 6.041, 6.442], [0.727, 2.586, 4.516], [8.076, 2.806, 8.586], [5.843, 2.11, 4.879], [8.973, 1.272, 0.105], [6.304, 8.981, 9.332]], "Y": [[8.758, 3.552, 4.054], [6.205, 2.019, 1.13], [10.072, 7.06, 2.687], [9.286, 9.745, 5.26], [3.467, 2.394, 2.972], [8.905, 6.367, 9.596], [3.058, 1.282, 6.469]]}}, "run_times": ["melt and quench on the learned potential PET-MAD-S 1.6 (with VASP's single points, to correct its pressure), 6 runs (97 to 102 atoms): 4,392 to 5,096 s each on 4 vCPUs (AMD EPYC, Intel Xeon).", "r²SCAN+rVV10 relaxation in VASP, 6 runs (97 to 102 atoms): 198 to 1,526 s each on 16 vCPUs (AMD EPYC).", "r²SCAN response to a field in VASP, 4 runs (97 to 102 atoms): 930 to 1,464 s each on 16 vCPUs (AMD EPYC, Intel Xeon).", "r²SCAN+rVV10 force constants in VASP, 4 runs (97 to 102 atoms): 438 to 733 s each on 16 vCPUs (AMD EPYC).", "r²SCAN+rVV10 elastic constants in VASP, 6 runs (97 to 102 atoms): 577 to 1,147 s each on 16 vCPUs (AMD EPYC, Intel Xeon).", "HSE06 levels in VASP, 4 runs (97 to 102 atoms): 152 to 263 s each on 16 vCPUs (AMD EPYC).", "r²SCAN optical spectrum in VASP, 4 runs (97 to 102 atoms): 474 to 1,944 s each on 16 vCPUs (AMD EPYC)."]}